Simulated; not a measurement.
{"step": "Ta((CH3)3CN)(NH2)* → Ta((CH3)3CNH)(NH)*", "face": "ε-TaN(10-11)", "about": "Part of a network of reactions for the thermal atomic layer deposition of TaN on itself. The slab was cut from the crystal at rev-vdW-DF2's lattice (a = 5.210, c = 2.913 Å), and is 9.2 Å thick, with its lowest 58% of atoms held and N outermost. In rev-vdW-DF2 it had the lowest surface energy of 12 endings with the film's own formula, of 4 low-index faces that aren't polar, each in its smallest cell. In rev-vdW-DF2's tests of this slab with Cl, CO and an adatom, a finer k-mesh than the energies' moved an energy of adsorption by up to 0.02 eV (0.7%), a wider cell (where the site was the same) by 0.006 eV (0.3%), and more held layers by 0.03 eV (1.1%), where the percentages are of those energies' mean size. Vibrations are taken on a rigid slab, so by the reduced mass the stretch of a bond to one of its N, other than H's, can be a quarter or more too low. The film is taken to be this form of the crystal, though it may grow in another, or be amorphous.", "method": "Plane-wave PAW DFT in our DFT code. rev-vdW-DF2 made the structures and vibrations, from starts that learned potentials proposed, and r²SCAN+rVV10, optB88-vdW and RPBE are single points on those structures. optB88-vdW is close kin to rev-vdW-DF2, so their agreement shows little, and RPBE has no dispersion, so it binds large fragments too weakly. A star marks what is adsorbed. Each fragment is alone in its cell on a clean face, where a film that grows is crowded and rough. Energies are electronic, with no zero-point energy unless they say so. The slab is Ta48N48, with its lowest 56 atoms held, in a cell of 1.12 nm² by 27.5 Å, with a dipole correction. Its k-mesh is 2×2 shifted for structures and 3×3 shifted for energies, which are extrapolated from a Gaussian smearing of 0.2 eV. Each energy had a search for lower electronic states. rev-vdW-DF2's also tested for a magnet, and the other methods have spin only where it found one. Wavenumbers are with the slab held still, so by the reduced mass the stretch of a bond to one of its atoms is too low, by up to about half where that atom is much the lighter. Reactants and products are each at their lowest found, and apart, from runs that aren't among those timed here. Atoms count as bonded within 1.22 times the sum of their covalent radii plus 0.1 Å, and hollows of different stacking aren't told apart.", "search": "The learned potential PET-MAD began 18 scans and 40 guesses with the bonds half made, and refined the lowest, which it also tried at 24 other places. Another learned potential climbed from 32 copies of the lowest tops. DFT tried 3 of the lowest paths, and a lower one may exist. Moves between sites and conformers are taken to be faster than the step. One calculator jumped between all these structures, which is the likely cause of any warning on its trajectory's energy.", "known_errors": ["Against 15 barriers of small molecules on Ru, Rh, Ir and NiAl, derived from measurements (three are those of functionals that match molecular beams, one of them RPBE), the mean absolute error was 0.41 eV (46% of the mean size) in rev-vdW-DF2, 0.50 (55%) in r²SCAN+rVV10, 0.35 (39%) in optB88-vdW and 0.16 (18%) in RPBE. On average rev-vdW-DF2 put the 7 from the gas 0.56 eV (77%) too low, the 5 splittings on the surface 0.29 eV (31%) too low and the 3 recombinations 0.28 eV (22%) too high. In rev-vdW-DF2, 29 differences between them of over 0.2 eV (0.87 on average) were 58% off, and 86% had the right sign. So rev-vdW-DF2 missed our pass mark (0.2 eV and 25%, with differences under 50% off and 85% right in sign). RPBE met it. Trends between faces are barely tested. No measured case had a halogen, a precursor or a large ligand, or was on Mo or a silicide.", "In all 26 whole reactions that were checked against tabulated enthalpies (of metal halides, carbonyls and RuO₄), all four methods put the way from the gaseous precursor to the film too far uphill, by a mean 1.6 to 1.9 eV a molecule (47% to 57% of the mean size). Their spread doesn't show this error, and how it's shared among the steps is unknown.", "A random 162 steps were searched again on PET-MAD alone, about three times as hard and from another seed. In rev-vdW-DF2 its top was over 0.1 eV lower (about 14% of a typical barrier) in 24, and that much higher in 11. Only 10 of the lower ones were converged saddles that lead to the products, and those were at most 0.5 eV lower.", "As a test of the program alone, VASP made r²SCAN+rVV10 single points on the same structures for 1099 steps of smaller fragments without spin. Its barriers differed from our DFT code's by a mean 0.004 eV (0.6% of their mean size), and by at most 0.03."], "outcome": "The top is a saddle that was converged on DFT's forces, with a negative curvature along its mode. DFT relaxations from its two sides gave the structures before and after it. Those could stop at 0.05 eV/Å, so either may be a shelf and no true minimum.", "top_above_the_reactants_eV": {"rev-vdW-DF2": 1.94, "r²SCAN+rVV10": 2.02, "optB88-vdW": 2.11, "RPBE": 2.11, "range": "0.17 eV, 8% of their mean size (0.17 eV without RPBE)"}, "reaction_energy_eV": {"rev-vdW-DF2": 0.17, "r²SCAN+rVV10": 0.21, "optB88-vdW": 0.17, "RPBE": 0.16, "range": "0.05 eV, 28% of their mean size (0.04 eV without RPBE)", "signs": "agree"}, "rates": {"about": "By transition-state theory, at kT/h over the highest in free energy of the top and the two sides, with no tunnelling, diffusion or count of equivalent paths. Where two fragments meet, a constant is per site, and is to be multiplied by both coverages. The adsorbate's atoms vibrate harmonically on a rigid slab, with imaginary modes and those under 50 cm⁻¹ raised to that, which understates the entropy of what is loosely bound.", "°C": [200, 300, 400], "forward": {"rev-vdW-DF2_zero_point_change_to_the_top_eV": -0.14, "rev-vdW-DF2_prefactor_over_the_top_at_300_°C_per_s": "2.6e+12", "log10_rate_constant_per_s": {"rev-vdW-DF2": [-6.7, -3.4, -1.0], "r²SCAN+rVV10": [-7.5, -4.0, -1.6], "optB88-vdW": [-8.5, -4.8, -2.3], "RPBE": [-8.6, -4.9, -2.3], "range": [1.9, 1.5, 1.3], "range_without_RPBE": [1.8, 1.4, 1.3]}}, "backward": {"rev-vdW-DF2_zero_point_change_to_the_top_eV": -0.14, "rev-vdW-DF2_prefactor_over_the_top_at_300_°C_per_s": "2.2e+12", "log10_rate_constant_per_s": {"rev-vdW-DF2": [-5.0, -1.9, 0.2], "r²SCAN+rVV10": [-5.4, -2.3, -0.1], "optB88-vdW": [-6.8, -3.4, -1.0], "RPBE": [-7.0, -3.6, -1.2], "range": [2.0, 1.7, 1.4], "range_without_RPBE": [1.8, 1.5, 1.2]}}}, "in_rev-vdW-DF2": {"apart": {"Ta((CH3)3CN)(NH2)*": "Ta to 1 N and 4 Ta; N to 1 Ta (×2)", "Ta((CH3)3CNH)(NH)*": "Ta to 1 N and 4 Ta; N to 1 Ta (×2)"}, "along_the_path": {"before": {"eV_against_the_top_on_the_structures_mesh": -1.53, "parting_N16–H18_Å": 1.02, "forming_N15–H18_Å": 3.19, "bonded": "Ta to 2 N and 4 Ta; N to 1 Ta (×2)"}, "top": {"eV_against_the_top_on_the_structures_mesh": 0.0, "parting_N16–H18_Å": 1.33, "forming_N15–H18_Å": 1.29, "bonded": "Ta to 2 N and 4 Ta; N to 1 Ta (×2)"}, "after": {"eV_against_the_top_on_the_structures_mesh": -0.74, "parting_N16–H18_Å": 2.49, "forming_N15–H18_Å": 1.03, "bonded": "Ta to 2 N and 4 Ta; N to 1 Ta (×2)"}}, "at_the_top": {"bonds_to_the_slab_Å": {"Ta1–N(s)": [2.01, 2.03], "Ta1–Ta(s)": [2.77, 2.97, 3.16, 3.17], "N15–Ta(s)": [2.05], "N16–Ta(s)": [2.13]}, "own_bonds_Å": {"C2–C6": 1.53, "C6–C7": 1.53, "Ta1–C11": 2.64, "C6–C11": 1.55, "Ta1–N15": 2.15, "C6–N15": 1.48, "Ta1–N16": 2.19, "Ta1–H18": 2.23, "N15–H18": 1.29, "N16–H18": 1.33}, "bader_charge_e": 0.13, "bader_charges_e": {"Ta1": 1.7, "C2": 0.02, "C6": 0.38, "C7": 0.01, "C11": -0.08, "N15": -1.31, "N16": -1.37}, "work_function_eV": {"clean": 4.28, "with_it": 3.28}, "d_band_centre_of_the_bonded_atoms_when_clean_eV": 0.95, "largest_move_of_a_slab_atom_Å": 0.21, "wavenumbers_cm-1": "1604i 54 62 70 107 155 176 180 217 241 250 260 299 335 371 388 415 461 481 549 655 670 747 786 873 879 915 936 990 1004 1160 1189 1195 1290 1295 1341 1363 1417 1427 1431 1441 1455 1462 1598 2752 2811 2927 2934 2988 2996 3001 3010 3018 3416", "structure_Å": "Ta1 0.00 0.00 0.97; C2 2.71 0.64 3.86; H3 2.86 0.19 4.86; H4 1.98 1.45 3.95; H5 3.67 1.07 3.52; C6 2.25 -0.42 2.85; C7 3.27 -1.56 2.79; H8 4.25 -1.18 2.46; H9 3.39 -2.03 3.78; H10 2.96 -2.33 2.06; C11 0.87 -0.99 3.26; H12 0.53 -1.74 2.51; H13 0.88 -1.53 4.22; H14 0.11 -0.17 3.39; N15 2.07 0.23 1.53; N16 0.47 2.11 1.36; H17 -0.09 2.70 1.97; H18 1.57 1.42 1.67; Ta(s) -1.60 0.10 -1.29; Ta(s) 0.38 -2.55 -0.86; Ta(s) 0.34 2.68 -0.68; N(s) 0.50 0.61 -0.88; Ta(s) 2.63 -0.01 -0.42; N(s) -1.14 -1.48 0.18"}}, "run_times": ["a search for a fragment's poses with the learned potential PET-MAD (114 atoms): 876 s on 16 vCPUs (AMD EPYC).", "a search for a step's saddles with the learned potential PET-MAD (114 atoms): 1,365 s on 16 vCPUs (Intel Xeon).", "rev-vdW-DF2 search for a saddle and its ends in our DFT code, with the learned potential PET-MAD choosing the steps, 2 runs (114 atoms): 1,291 to 4,485 s each on 16 vCPUs (Intel Xeon).", "rev-vdW-DF2 relaxation of a slab in our DFT code (96 atoms): 72 s on 16 vCPUs (AMD EPYC).", "rev-vdW-DF2 single point on a slab in our DFT code, with a search for lower electronic states, 2 runs (96 atoms): 88 to 674 s each on 16 vCPUs (AMD EPYC, Intel Xeon).", "r²SCAN+rVV10 single point on a slab in our DFT code, with a search for lower electronic states, 2 runs (96 to 114 atoms): 280 to 565 s each on 16 vCPUs (AMD EPYC, Intel Xeon).", "optB88-vdW single point on a slab in our DFT code, with a search for lower electronic states, 2 runs (96 to 114 atoms): 127 to 148 s each on 16 vCPUs (AMD EPYC, Intel Xeon).", "RPBE single point on a slab in our DFT code, with a search for lower electronic states, 2 runs (96 to 114 atoms): 103 to 188 s each on 16 vCPUs (Intel Xeon).", "searches for saddles and their ends with a learned potential, and not DFT (114 atoms): 30 s on one shared H100.", "a run of our DFT code that needed more memory (114 atoms): 637 s on 16 vCPUs (AMD EPYC).", "rev-vdW-DF2 single point on a slab in our DFT code, with a search for lower electronic states (114 atoms): 597 s on 32 vCPUs (AMD EPYC).", "rev-vdW-DF2 force constants of an adsorbate by finite differences in our DFT code, 3 runs (114 atoms): 1,174 to 3,630 s each on 16 vCPUs (AMD EPYC, Intel Xeon)."]}